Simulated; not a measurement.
{"formula": "Hf2PdSi2", "space_group": "P4/mbm", "property": "electric field gradients and quadrupole couplings", "method": {"name": "r²SCAN", "program": "our DFT code", "known_error": "In our tests on 74 crystals, 83 quadrupole couplings of various elements lay typically 10% from the measured ones, and within 25% four times in five, though small ones can be far off."}, "notes": ["The gradients are for atoms at rest. Vzz is the tensor's principal value of largest size. A coupling is the size of eQVzz/h, for the isotope's tabulated quadrupole moment Q (Stone, IAEA, INDC(NDS)-0833, 2021).", "Spin–orbit coupling is left out, which can move the gradients at and beside Hf. In our tests it moved some heavy elements' by next to nothing, and Bi's in Bi₂Se₃ by over half.", "The gradient at Pd is what is left of large parts that cancel. In our repeats of gradients over 0.3 × 10²¹ V/m² that passed our other checks, our DFT code's and VASP's sizes differed by over a quarter at 3 of 36 sites of Pd and 12 of 55 of Pt."], "caution": "Some of these results are doubtful; see the notes after them.", "structure": {"cell": {"a": 6.405, "c": 4.003}, "sites": [["Hf", "4g", 0.1724, 0.6724, 0], ["Pd", "2b", 0, 0, 0.5], ["Si", "4h", 0.3708, 0.8708, 0.5]], "relaxed_in": "r²SCAN", "starting_structure": "a calculated one from the Alexandria database"}, "values": {"sites": {"Hf": {"Vzz_1e21_V_per_m2": -11.9, "asymmetry": 0.46, "Vzz_axis": "at right angles to c", "isotope": "177Hf", "quadrupole_coupling_size_MHz": 966, "highest_NQR_line_MHz": 203}, "Pd": {"Vzz_1e21_V_per_m2": -4.34, "asymmetry": 0.0, "isotope": "105Pd", "quadrupole_coupling_size_MHz": 69.2, "highest_NQR_line_MHz": 20.8}, "Si": {"Vzz_1e21_V_per_m2": -2.14, "asymmetry": 0.25}}}, "ground_state": {"method": "r²SCAN", "program": "our DFT code", "energy_above_hull_meV_per_atom": 53, "magnetic_order": "none"}, "notes_on_the_results": {"notes": ["At Pd and Si, a coarser mesh of k-points may change the gradient by up to a quarter, or by 0.04 × 10²¹ V/m² where it is small."]}, "run_times": {"this_property": ["Our DFT code, r²SCAN single point with electric field gradients (10 atoms, 2,268 k-points): 24 s on 16 vCPUs (Intel Xeon).", "Our DFT code, r²SCAN single point with electric field gradients (10 atoms, 1,078 k-points): 39 s on 4 vCPUs (Intel Xeon).", "Together these used 9.0 vCPU-minutes."]}}